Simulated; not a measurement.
{"formula": "FeON", "space_group": "I4/mmm", "property": "a calculation that gave no result", "of": {"calculation": "the electrons' response", "settings": {"functional": "hse06"}}, "method": {"name": "the electrons' response in HSE06, for the crystal as relaxed in r²SCAN", "program": "dft"}, "notes": ["The remaining notes are on the crystal's structure and ground state.", "r²SCAN can choose the wrong magnetic order, or give one to a crystal that really has none."], "caution": "The crystal's structure or ground state is in some doubt; see the notes after the results.", "structure": {"cell": {"a": 2.929, "c": 14.755}, "sites": [["Fe", "4e", 0, 0, 0.1663], ["O", "4e", 0, 0, 0.3119], ["N", "4e", 0, 0, 0.0387]], "relaxed_in": "r²SCAN", "starting_structure": "a calculated one from the Alexandria database"}, "ground_state": {"method": "r²SCAN", "program": "dft", "energy_above_hull_meV_per_atom": 151, "magnetic_order": "antiferromagnetic"}, "notes_on_the_results": {"notes": ["The electrons, or their response, did not reach self-consistency.", "The remaining notes are on the crystal's structure and ground state.", "The crystal's relaxation began in space group Fmmm with 6 atoms in the primitive cell, and ended within 0.03 Å of the higher symmetry of space group I4/mmm.", "In its magnetic order, a distortion strains the crystal by up to 0.5% and shifts atoms by up to 0.01 Å, which is averaged out in the structure that is given.", "Without a U, the gap in r²SCAN of a compound with moments on an open d shell can be several times too narrow."]}, "run_times": {"this_calculation": ["HSE06 single point (12 atoms, 72 k-points, spin-polarised): 46 s on 16 vCPUs (Intel Xeon).", "HSE06 DFPT permittivity and Born charges with their ground state, stopped by an error, 2 runs (12 atoms, 72 k-points, spin-polarised): 6.0 to 6.6 min each on 32 vCPUs (Intel Xeon).", "Together these used 6.9 vCPU-hours."]}}